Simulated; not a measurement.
{"formula": "RaSr3Mn4O12", "space_group": "P-6m2", "property": "magnetic ordering temperature, exchange couplings and magnons", "method": {"name": "r²SCAN linear response, with a classical Monte Carlo", "program": "The DFT code and UppASD 6.0.2"}, "notes": ["The spins are turned slightly, with all the electrons free to relax, and the energy is mapped on E = −Σ J e·e over pairs of unit vectors, so a positive J favours parallel spins.", "The magnons are from linear spin-wave theory without anisotropy.", "The response leaves out the U with which the crystal was relaxed.", "The Curie–Weiss temperature is much rougher than an ordering temperature, and can have the wrong sign where couplings compete.", "A coupling's neighbours are the number of such pairs that an atom of its first site has, on average.", "With the same couplings, quantum spins S would have mean-field and Curie–Weiss temperatures (S + 1)/S times as large as these classical ones.", "An element's sites are numbered as they come in the structure.", "The values leave out spin–orbit coupling.", "The remaining notes are on the crystal's structure and ground state.", "Nearly all the compounds of Ra from which the hull is built are copies of like elements' compounds, so a missing competing phase is likelier than usual.", "In our tests on oxides, the gap in r²SCAN with a U missed measured ones by 0.5 eV on average, and was about as often too wide as too narrow.", "r²SCAN+U can choose the wrong magnetic order, or give one to a crystal that really has none."], "structure": {"cell": {"a": 5.534, "c": 9.176}, "sites": [["Ra", "1a", 0, 0, 0], ["Sr", "1d", "1/3", "2/3", 0.5], ["Sr", "2i", "2/3", "1/3", 0.2684], ["Mn", "2g", 0, 0, 0.3637], ["Mn", "2h", "1/3", "2/3", 0.1382], ["O", "3j", 0.4808, 0.5192, 0], ["O", "3k", 0.8492, 0.1508, 0.5], ["O", "6n", 0.1693, 0.8307, 0.2572]], "relaxed_in": "r²SCAN+U (U = 1.7 eV on Mn)", "starting_structure": "a guess, made by putting other elements into another crystal's structure, with its cell estimated from like compounds, by learned potentials and a fit to DFT's volumes"}, "values": {"neel_temperature_K": 191, "mean_field_temperature_K": 326, "curie_weiss_temperature_K": -352, "model_keeps_the_order": true, "magnon_bandwidth_meV": 60, "fastest_magnon_speed_km_per_s": 16, "mean_spins_with_what_they_induce_μB": {"Mn1": 2.88, "Mn2": 2.87}, "chief_couplings": [{"pair": "Mn1–Mn1", "distance_Å": 2.5, "neighbours": 1, "spins": "opposed", "J_meV": -11.4}, {"pair": "Mn1–Mn1", "distance_Å": 5.53, "neighbours": 6, "spins": "parallel", "J_meV": -0.7}, {"pair": "Mn2–Mn2", "distance_Å": 2.54, "neighbours": 1, "spins": "opposed", "J_meV": -28.0}, {"pair": "Mn2–Mn2", "distance_Å": 5.53, "neighbours": 6, "spins": "parallel", "J_meV": -0.6}, {"pair": "Mn1–Mn2", "distance_Å": 3.81, "neighbours": 3, "spins": "opposed", "J_meV": -22.6}]}, "ground_state": {"method": "r²SCAN+U", "program": "dft", "energy_above_hull_meV_per_atom": 41, "magnetic_order": "antiferromagnetic"}, "notes_on_the_results": {"notes": ["In this calculation it is an insulator.", "All of one atom's couplings add up to: Mn1 +74.6, Mn2 +92.6 meV. In such a sum each counts as positive where it favours this order. The model fades them out between 7 and 14 Å, and each sum is of the faded ones, though the chief couplings are given whole. In the model, parallel spins lie 87 meV per spin above this order, with the structure held.", "In the model this order is stable against every small turn, so no spiral, canting or other order lies lower.", "The response is on a k-mesh of 108 points, with a smearing of 0.05 eV.", "For Cr, Mn, Fe and Ni, r²SCAN's couplings are usually too strong (judging by Alaei et al., arXiv:2504.15764). Classical spins order too low, which partly hides that in the temperature."]}, "run_times": {"this_property": ["r²SCAN single point (20 atoms, 75 k-points, spin-polarised, light settings): 55 s on 4 vCPUs (Intel Xeon).", "r²SCAN single point with exchange couplings (20 atoms, 108 k-points, spin-polarised): 4.1 min on 16 vCPUs (Intel Xeon).", "UppASD, classical Heisenberg Monte Carlo temperature scan with the model's ground state and spin waves (4 spins and 352 couplings per cell, supercells of some thousands of spins): 93 s on 2 vCPUs (AMD EPYC).", "Together these used 73 vCPU-minutes."]}}